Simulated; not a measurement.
{"formula": "Lu3Ga5O12", "space_group": "Ia-3d", "property": "electric field gradients and quadrupole couplings", "method": {"name": "r²SCAN", "program": "dft", "known_error": "In our tests on 74 crystals, 83 quadrupole couplings of various elements lay typically 10% from the measured ones, and within 25% four times in five, though small ones can be far off."}, "notes": ["The gradients are for atoms at rest. Vzz is the tensor's principal value of largest size. A coupling is the size of eQVzz/h, for the isotope's tabulated quadrupole moment Q (Stone, IAEA, INDC(NDS)-0833, 2021). A site's number counts its element's sites in the structure's order.", "Spin–orbit coupling is left out, which can move the gradients at and beside Lu. In our tests it moved some heavy elements' by next to nothing, and Bi's in Bi₂Se₃ by over half.", "The remaining notes are on the crystal's structure and ground state.", "The gap in r²SCAN is typically 20 to 30% too narrow, by our tests."], "structure": {"cell": {"a": 12.172}, "sites": [["Lu", "24c", 0.125, 0, 0.25], ["Ga", "16a", 0, 0, 0], ["Ga", "24d", 0.375, 0, 0.25], ["O", "96h", 0.0266, 0.0569, 0.6505]], "relaxed_in": "r²SCAN", "starting_structure": "a calculated one from the Materials Project"}, "values": {"sites": {"Lu": {"Vzz_1e21_V_per_m2": 8.59, "asymmetry": 0.75, "isotope": "175Lu", "quadrupole_coupling_size_MHz": 725, "highest_NQR_line_MHz": 146}, "Ga1": {"Vzz_1e21_V_per_m2": -1.63, "asymmetry": 0.0, "Vzz_axis": "along ⟨111⟩", "isotope": "69Ga", "quadrupole_coupling_size_MHz": 6.76, "highest_NQR_line_MHz": 3.38}, "Ga2": {"Vzz_1e21_V_per_m2": -4.44, "asymmetry": 0.0, "Vzz_axis": "along ⟨100⟩", "isotope": "69Ga", "quadrupole_coupling_size_MHz": 18.4, "highest_NQR_line_MHz": 9.18}, "O": {"Vzz_1e21_V_per_m2": 5.36, "asymmetry": 0.63, "isotope": "17O", "quadrupole_coupling_size_MHz": 3.32, "highest_NQR_line_MHz": 0.933}}}, "ground_state": {"method": "r²SCAN", "program": "dft", "energy_above_hull_meV_per_atom": 0, "magnetic_order": "none"}, "notes_on_the_results": {"notes": ["By Löwdin's projections, Ga1's p orbital along the axis of Vzz holds 0.45 electrons, and the two across it 0.43 each on average; Ga2's p orbital along the axis of Vzz holds 0.46 electrons, and the two across it 0.42 each on average. These counts move charge from anions to cations, so they compare only between sites with like neighbours, and to about 0.03 electron. In our tests an imbalance of under 0.2 electron followed the gradient poorly."]}, "run_times": {"this_property": ["r²SCAN single point with electric field gradients (80 atoms, 4×4×4 k-mesh): 37 s on 16 vCPUs (AMD EPYC).", "r²SCAN single point (80 atoms, 4×4×4 k-mesh): 53 s on 16 vCPUs (AMD EPYC).", "Together these used 24 vCPU-minutes."]}}